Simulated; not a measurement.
{"formula": "C32H26Mn2N4O10", "space_group": "P-1", "property": "magnetocrystalline anisotropy and orbital moments", "method": {"name": "r²SCAN with spin–orbit coupling, in the projected form, by second variation", "program": "dft", "known_error": "On insulators with first-row d³ or high-spin d⁵ ions in our tests, it missed the measured anisotropy by up to 0.35 meV per magnetic atom. On eight of those in the DFT code, second variation missed by up to 0.13 meV, which was half of that crystal's measured value, and gave the wrong sign for one with a tiny anisotropy. r²SCAN has no unique form for spins that can tilt. On 60 random magnets with small cells, in the DFT code but with older PAW data and coarser k-meshes, the spin–orbit part in its multicollinear form, which we trust less, differed from the projected form's by a median of 21%, and had the other sign for 6. In the projected form, second variation came within 10% of self-consistent runs for 56 of the 58 of those that had both."}, "notes": ["These values belong to the calculated collinear order, which may well not be the real one, and another order would have others.", "The anisotropy is for 0 K, and includes the dipolar energy.", "The remaining notes are on the crystal's structure and ground state.", "Without a U, the gap in r²SCAN+rVV10 of a compound with moments on an open d shell can be several times too narrow.", "r²SCAN+rVV10 can choose the wrong magnetic order, or give one to a crystal that really has none."], "caution": "Some of these results are doubtful; see the notes after them.", "values": {"anisotropy_constant_MJ_per_m3": 0.027, "anisotropy_energy_meV_per_magnetic_atom": 0.058, "easy_axis": "[−0.98 1 −0.12]", "hard_axis": "[1 0.77 0.70]", "direction_is_clear_of_the_known_error": false, "spin_magnetisation_T": 0.17}, "structure": {"cell": {"a": 7.488, "b": 9.703, "c": 10.762, "alpha": 84.64, "beta": 71.93, "gamma": 68.71}, "sites": [["N", "2i", 0.0009, 0.3173, 0.4101], ["N", "2i", 0.1868, 0.441, 0.7094], ["H", "2i", 0.0845, 0.8673, 0.079], ["H", "2i", 0.0972, 0.0699, 0.6439], ["H", "2i", 0.1929, 0.7286, 0.2158], ["H", "2i", 0.1489, 0.5824, 0.0273], ["H", "2i", 0.2154, 0.1124, 0.401], ["H", "2i", 0.2196, 0.3245, 0.8755], ["H", "2i", 0.299, 0.0288, 0.9901], ["H", "2i", 0.3022, 0.9923, 0.8323], ["H", "2i", 0.3416, 0.4348, 0.0326], ["H", "2i", 0.3446, 0.8761, 0.4865], ["H", "2i", 0.3721, 0.7412, 0.6906], ["H", "2i", 0.4566, 0.4812, 0.1994], ["H", "2i", 0.5241, 0.1165, 0.7578], ["Mn", "2i", 0.0728, 0.3519, 0.2001], ["C", "2i", 0.0251, 0.173, 0.6015], ["C", "2i", 0.0576, 0.8348, 0.8932], ["C", "2i", 0.0881, 0.9255, 0.9872], ["C", "2i", 0.0893, 0.1952, 0.4668], ["C", "2i", 0.1353, 0.7169, 0.3205], ["C", "2i", 0.1582, 0.5745, 0.5144], ["C", "2i", 0.2316, 0.586, 0.3777], ["C", "2i", 0.2573, 0.4461, 0.578], ["C", "2i", 0.2806, 0.3247, 0.7699], ["C", "2i", 0.2894, 0.9475, 0.9303], ["C", "2i", 0.4025, 0.4692, 0.3041], ["C", "2i", 0.4261, 0.3326, 0.5022], ["C", "2i", 0.4503, 0.2071, 0.7031], ["C", "2i", 0.4712, 0.8084, 0.925], ["C", "2i", 0.4957, 0.3468, 0.3642], ["C", "2i", 0.4778, 0.7891, 0.4309], ["O", "2i", 0.0328, 0.712, 0.9341], ["O", "2i", 0.0505, 0.881, 0.7827], ["O", "2i", 0.1995, 0.4955, 0.0782], ["O", "2i", 0.3627, 0.1907, 0.1545], ["O", "2i", 0.4479, 0.7049, 0.9994]], "relaxed_in": "r²SCAN+rVV10", "starting_structure": "a measured one from the Crystallography Open Database"}, "ground_state": {"method": "r²SCAN+rVV10", "program": "dft", "energy_above_hull_meV_per_atom": 163, "magnetic_order": "ferromagnetic", "kind_of_order_is_decided_in_this_method": false}, "notes_on_the_results": {"notes": ["Spin–orbit coupling is added to the collinear state by second variation. In r²SCAN the spin moments within atomic spheres are Mn 4.09 μB. Without spin–orbit coupling, and on a rough k-mesh, the gap is about 1.1 eV.", "The easiest direction comes out as [−0.98 1 −0.12]. Spins along [1 0.09 −0.91] cost 0.058 meV per magnetic atom more, and along [1 0.77 0.70], the hardest, 0.135. The barrier between the first two is K = 0.0271 MJ/m³. In our tests on insulators semilocal functionals have missed by as much as this K, so which direction is easiest is in some doubt.", "In meV per magnetic atom, the energy along [1 0.09 −0.91] less that along [−0.98 1 −0.12] is made of +0.061 from spin–orbit coupling in second variation and −0.002 from the dipolar fields between the atoms (without a sample's shape). Half the change in each element's spin–orbit energy is N +0.000, H +0.000, Mn +0.061, C +0.000, O +0.001. That splits what two elements cause together equally between them, and would add up to the first part if second order were exact.", "Orbital moments projected on orthogonalised (Löwdin) atomic orbitals are all under 0.002 μB.", "The anisotropy field 2|K|/M would be 0.40 T and the hardness 1.10, but no field, magnetic hardness or energy product is given as a value where μ₀M is under 0.2 T.", "The dipolar part is summed over the spin density of the run without spin–orbit coupling. It leaves out each atom's field on itself, taking an atom to be all the points that lie nearest to it. With touching spheres as the atoms, it would be +0.000 meV per magnetic atom, in place of −0.002.", "In its projected form, r²SCAN sees the spin density only along the direction that is being tested, so a tilt of the spins away from that direction has no exchange field.", "The finest k-mesh has 144 points, with a smearing of 0.05 eV. The directions are compared by their free energies at that smearing. The PAW data and the cutoff, of 594 eV, are the defaults of the DFT code.", "The remaining notes are on the crystal's structure and ground state.", "The magnetic order is undecided, since the lowest states are too close to rank with confidence.", "The gap depends on the order: in r²SCAN+rVV10 and on the same k-points, another state, with opposed spins and no net moment, has a gap that is 0.09 eV wider."]}, "run_times": {"this_property": ["r²SCAN single point (74 atoms, 18 k-points, spin-polarised): 25 s on 8 vCPUs (Intel Xeon).", "NumPy and SciPy, dipolar sum over the spin density: 74 s on 8 vCPUs (Intel Xeon).", "r²SCAN single point with force-theorem magnetic anisotropy, continued from the converged state, 2 runs (74 atoms, 18 k-points, spin-polarised): 78 s and 5.0 min (144-point k-mesh for the non-self-consistent bands) on 8 vCPUs (Intel Xeon).", "Together these used 64 vCPU-minutes."]}}